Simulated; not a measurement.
{"step": "C2H4* → 2 CH2*", "face": "Ir(100)", "about": "Part of a network of reactions for the thermal atomic layer deposition of Ir on itself. The slab was cut from the crystal at rev-vdW-DF2's lattice (a = 3.859 Å), and is 7.7 Å thick, with its lowest 60% of atoms held. In rev-vdW-DF2 its surface energy is 22% above that of the lowest face that was tried, (111). In rev-vdW-DF2's tests of this slab with Cl, CO and an adatom, a finer k-mesh than the energies' moved an energy of adsorption by up to 0.009 eV (0.5%), a wider cell (where the site was the same) by 0.02 eV (0.9%), and more held layers by 0.06 eV (3.3%), where the percentages are of those energies' mean size. This face is as it was cut. A real clean Ir(100) takes on a denser, nearly hexagonal top layer, which many adsorbates undo, and which wasn't calculated.", "method": "Plane-wave PAW DFT in our DFT code. rev-vdW-DF2 made the structures and vibrations, from starts that learned potentials proposed, and r²SCAN+rVV10, optB88-vdW and RPBE are single points on those structures. optB88-vdW is close kin to rev-vdW-DF2, so their agreement shows little, and RPBE has no dispersion, so it binds large fragments too weakly. A star marks what is adsorbed. Each fragment is alone in its cell on a clean face, where a film that grows is crowded and rough. Energies are electronic, with no zero-point energy unless they say so. The slab is Ir80, with its lowest 48 atoms held, in a cell of 1.19 nm² by 22.5 Å, with a dipole correction. Its k-mesh is 2×2 shifted for structures and 3×3 shifted for energies, which are extrapolated from a Gaussian smearing of 0.2 eV. Each energy had a search for lower electronic states. rev-vdW-DF2's also tested for a magnet, and the other methods have spin only where it found one. Wavenumbers are with the slab held still, so by the reduced mass the stretch of a bond to one of its atoms is too low, by up to about half where that atom is much the lighter. Reactants and products are each at their lowest found, and apart, from runs that aren't among those timed here. Free molecules and solids were relaxed in rev-vdW-DF2 too, in cells and meshes of their own, and each method has one cutoff for them and the slab. Atoms count as bonded within 1.22 times the sum of their covalent radii plus 0.1 Å, and hollows of different stacking aren't told apart.", "search": "The learned potential PET-MAD began 18 scans and 40 guesses with the bonds half made, and refined the lowest, which it also tried at 24 other places. Another learned potential climbed from 32 copies of the lowest tops. DFT tried 3 of the lowest paths, and a lower one may exist. Moves between sites and conformers are taken to be faster than the step. One calculator jumped between all these structures, which is the likely cause of any warning on its trajectory's energy.", "known_errors": ["Against 15 barriers of small molecules on Ru, Rh, Ir and NiAl, derived from measurements (three are those of functionals that match molecular beams, one of them RPBE), the mean absolute error was 0.41 eV (46% of the mean size) in rev-vdW-DF2, 0.50 (55%) in r²SCAN+rVV10, 0.35 (39%) in optB88-vdW and 0.16 (18%) in RPBE. On average rev-vdW-DF2 put the 7 from the gas 0.56 eV (77%) too low, the 5 splittings on the surface 0.29 eV (31%) too low and the 3 recombinations 0.28 eV (22%) too high. In rev-vdW-DF2, 29 differences between them of over 0.2 eV (0.87 on average) were 58% off, and 86% had the right sign. So rev-vdW-DF2 missed our pass mark (0.2 eV and 25%, with differences under 50% off and 85% right in sign). RPBE met it. Trends between faces are barely tested. No measured case had a halogen, a precursor or a large ligand, or was on Mo or a silicide.", "A random 162 steps were searched again on PET-MAD alone, about three times as hard and from another seed. In rev-vdW-DF2 its top was over 0.1 eV lower (about 14% of a typical barrier) in 24, and that much higher in 11. Only 10 of the lower ones were converged saddles that lead to the products, and those were at most 0.5 eV lower.", "As a test of the program alone, VASP made r²SCAN+rVV10 single points on the same structures for 1099 steps of smaller fragments without spin. Its barriers differed from our DFT code's by a mean 0.004 eV (0.6% of their mean size), and by at most 0.03."], "outcome": "The top is a saddle that was converged on DFT's forces, with a negative curvature along its mode. DFT relaxations from its two sides gave the structures before and after it. Those could stop at 0.05 eV/Å, so either may be a shelf and no true minimum.", "top_above_the_reactants_eV": {"rev-vdW-DF2": 1.13, "r²SCAN+rVV10": 1.11, "optB88-vdW": 1.21, "RPBE": 1.25, "range": "0.14 eV, 12% of their mean size (0.10 eV without RPBE)"}, "top_above_the_free_molecule_eV": {"rev-vdW-DF2": -0.55, "r²SCAN+rVV10": -0.81, "optB88-vdW": -0.42, "RPBE": 0.33, "range": "1.14 eV, 216% of their mean size (0.39 eV without RPBE)", "signs": "differ, but only by RPBE's"}, "reaction_energy_eV": {"rev-vdW-DF2": -0.02, "r²SCAN+rVV10": -0.1, "optB88-vdW": 0.02, "RPBE": 0.04, "range": "0.14 eV, of values near zero (0.12 eV without RPBE)", "signs": "differ, but only by RPBE's"}, "rates": {"about": "By transition-state theory, at kT/h over the highest in free energy of the top and the two sides, with no tunnelling, diffusion or count of equivalent paths. Where two fragments meet, a constant is per site, and is to be multiplied by both coverages. The adsorbate's atoms vibrate harmonically on a rigid slab, with imaginary modes and those under 50 cm⁻¹ raised to that, which understates the entropy of what is loosely bound.", "°C": [200, 300, 400], "forward": {"rev-vdW-DF2_zero_point_change_to_the_top_eV": -0.11, "rev-vdW-DF2_prefactor_over_the_top_at_300_°C_per_s": "5.5e+12", "log10_rate_constant_per_s": {"rev-vdW-DF2": [1.7, 3.7, 5.1], "r²SCAN+rVV10": [2.0, 3.9, 5.3], "optB88-vdW": [1.0, 3.1, 4.6], "RPBE": [0.5, 2.7, 4.3], "range": [1.5, 1.2, 1.0], "range_without_RPBE": [1.0, 0.8, 0.7]}}, "backward": {"rev-vdW-DF2_zero_point_change_to_the_top_eV": -0.03, "rev-vdW-DF2_prefactor_over_the_top_at_300_°C_per_s": "9.2e+12", "log10_rate_constant_per_s": {"rev-vdW-DF2": [1.0, 3.1, 4.6], "r²SCAN+rVV10": [0.3, 2.6, 4.1], "optB88-vdW": [0.6, 2.8, 4.3], "RPBE": [0.4, 2.6, 4.2], "range": [0.7, 0.5, 0.5], "range_without_RPBE": [0.7, 0.5, 0.5]}}, "from_the_gas": {"about": "Of an ideal gas that is trapped at every collision, and then either leaves or takes this step, on 15 sites a nm².", "collisions_per_site_and_s_at_10_Pa": [15000.0, 14000.0, 13000.0], "log10_chance_per_collision": {"rev-vdW-DF2": [0.0, 0.0, -0.1], "r²SCAN+rVV10": [0.0, 0.0, 0.0], "optB88-vdW": [0.0, -0.2, -0.4], "RPBE": [-7.0, -6.3, -5.8], "range": [7.0, 6.3, 5.8], "range_without_RPBE": [0.0, 0.2, 0.4]}}}, "in_rev-vdW-DF2": {"apart": {"C2H4*": "C to 1 Ir (×2)", "CH2*": "C to 2 Ir"}, "along_the_path": {"before": {"eV_against_the_top_on_the_structures_mesh": -0.88, "parting_C1–C4_Å": 1.46, "bonded": "C to 2 Ir (×2)"}, "top": {"eV_against_the_top_on_the_structures_mesh": 0.0, "parting_C1–C4_Å": 1.98, "bonded": "C to 2 Ir (×2)"}, "after": {"eV_against_the_top_on_the_structures_mesh": -0.86, "parting_C1–C4_Å": 2.75, "bonded": "C to 2 Ir (×2)"}}, "at_the_top": {"bonds_to_the_slab_Å": {"C1–Ir(s)": [2.14, 2.14], "C4–Ir(s)": [2.14, 2.14]}, "own_bonds_Å": {"C1–H2": 1.1, "C1–H3": 1.1, "C4–H5": 1.1, "C4–H6": 1.1}, "bader_charge_e": -0.27, "bader_charges_e": {"C1": -0.29, "H2": 0.07, "H3": 0.09, "C4": -0.29, "H5": 0.09, "H6": 0.07}, "work_function_eV": {"clean": 5.81, "with_it": 5.26}, "d_band_centre_of_the_bonded_atoms_when_clean_eV": -2.02, "largest_move_of_a_slab_atom_Å": 0.14, "wavenumbers_cm-1": "527i 154 211 216 425 431 571 581 786 856 920 979 1281 1323 2928 2954 3037 3043", "structure_Å": "C1 0.00 0.00 1.74; H2 0.87 0.21 2.37; H3 -0.72 -0.65 2.26; C4 -1.40 1.40 1.74; H5 -2.05 0.68 2.26; H6 -1.19 2.26 2.37; Ir(s) 0.03 -1.34 0.07; Ir(s) 0.03 1.42 0.14; Ir(s) -2.74 1.43 0.07"}}, "notes": ["No barrier was sought between the gas and its adsorbed state."], "run_times": ["a search for a fragment's poses with the learned potential PET-MAD (86 atoms): 270 s on 16 vCPUs (Intel Xeon).", "a search for a step's saddles with the learned potential PET-MAD (86 atoms): 731 s on 16 vCPUs (Intel Xeon).", "rev-vdW-DF2 search for a saddle and its ends in our DFT code, with the learned potential PET-MAD choosing the steps (86 atoms): 729 s on 16 vCPUs (AMD EPYC).", "rev-vdW-DF2 relaxation of a slab in our DFT code (80 atoms): 58 s on 16 vCPUs (Intel Xeon).", "rev-vdW-DF2 single point on a slab in our DFT code, with a search for lower electronic states, 3 runs (80 to 86 atoms): 42 to 1,240 s each on 16 vCPUs (AMD EPYC, Intel Xeon).", "r²SCAN+rVV10 single point on a slab in our DFT code, with a search for lower electronic states, 2 runs (80 to 86 atoms): 184 to 304 s each on 16 vCPUs (AMD EPYC, Intel Xeon).", "optB88-vdW single point on a slab in our DFT code, with a search for lower electronic states, 2 runs (80 to 86 atoms): 66 to 99 s each on 16 vCPUs (AMD EPYC, Intel Xeon).", "RPBE single point on a slab in our DFT code, with a search for lower electronic states, 2 runs (80 to 86 atoms): 84 to 140 s each on 16 vCPUs (Intel Xeon).", "searches for saddles and their ends with a learned potential, and not DFT (86 atoms): 17 s on one shared H100.", "rev-vdW-DF2 force constants of an adsorbate by finite differences in our DFT code (86 atoms): 630 s on 16 vCPUs (AMD EPYC)."]}